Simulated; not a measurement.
{"formula": "C9H11N3S2", "space_group": "P-1", "property": "refractive index and optical absorption", "method": {"name": "r²SCAN+rVV10 by independent particles, moved to HSE06's gap, without excitons, local fields, phonons or spin–orbit coupling", "program": "dft", "known_error": "In our tests on three crystals of molecules or rare-gas atoms the refractive index was 6 to 9% too high, partly because their relaxed cells are denser than the measured ones."}, "notes": ["Local fields, which are strong in a molecule or a molecular ion, would lower the index most along its bonds, and can halve the birefringence.", "The onsets rest on HSE06's gap, which is too narrow in such crystals, and leave out excitons, which lower a real edge and so take back much of that error, or reverse it. In our two tests, that gap lay 0.3 and 0.4 eV above the measured edge of absorption.", "Coordinates of k are in the reciprocal axes of the conventional cell.", "The remaining notes are on the crystal's structure and ground state.", "In a crystal of molecules, the gap in r²SCAN+rVV10 was typically 35 to 45% narrower than by G₀W₀ in our tests."], "caution": "The crystal's structure or ground state is in some doubt; see the notes after the results.", "structure": {"cell": {"a": 6.291, "b": 7.264, "c": 12.064, "alpha": 72.61, "beta": 73.39, "gamma": 79.44}, "sites": [["C", "2i", 0.0365, 0.1901, 0.2139], ["C", "2i", 0.0252, 0.7496, 0.0097], ["C", "2i", 0.0627, 0.7042, 0.131], ["C", "2i", 0.1885, 0.185, 0.0094], ["C", "2i", 0.1704, 0.7492, 0.8125], ["C", "2i", 0.2198, 0.1563, 0.1224], ["C", "2i", 0.2871, 0.6209, 0.1517], ["C", "2i", 0.2734, 0.8338, 0.4882], ["C", "2i", 0.2828, 0.2796, 0.5868], ["H", "2i", 0.0387, 0.6074, 0.3573], ["H", "2i", 0.0545, 0.1734, 0.3032], ["H", "2i", 0.1214, 0.8896, 0.4573], ["H", "2i", 0.2848, 0.4683, 0.202], ["H", "2i", 0.2608, 0.6845, 0.542], ["H", "2i", 0.3254, 0.162, 0.9351], ["H", "2i", 0.3174, 0.7219, 0.7433], ["H", "2i", 0.3852, 0.113, 0.1384], ["H", "2i", 0.3384, 0.6967, 0.2041], ["H", "2i", 0.3005, 0.9244, 0.5392], ["H", "2i", 0.4098, 0.6269, 0.0668], ["N", "2i", 0.0966, 0.311, 0.6717], ["N", "2i", 0.1116, 0.2633, 0.7867], ["N", "2i", 0.2022, 0.7188, 0.9216], ["S", "2i", 0.2907, 0.3488, 0.4412], ["S", "2i", 0.4913, 0.8413, 0.3539]], "relaxed_in": "r²SCAN+rVV10", "starting_structure": "a measured one from the Crystallography Open Database"}, "values": {"refractive_index_at_long_wavelengths": 1.92, "electronic_permittivity": 3.76, "refractive_index_at_589_nm": 2.03, "refractive_index_at_589_nm_by_polarisation": {"at 15° from b": 1.61, "at 23° from a": 1.99, "nearly perpendicular to the ab plane": 2.48}, "birefringence_at_long_wavelengths": 0.667, "birefringence_at_589_nm": 0.868, "abbe_number": 9.9, "onset_of_direct_absorption_at_1_per_μm_eV": 3.27, "onset_above_band_gap_eV": 0.16, "onset_of_direct_absorption_at_10_per_μm_eV": 3.38, "direct_absorption_at_589_nm_per_μm": 0, "efficiency_of_an_ideal_solar_cell_0.5_μm_thick_by_direct_absorption_percent": 2.4}, "ground_state": {"method": "r²SCAN+rVV10", "program": "dft", "energy_above_hull_meV_per_atom": 233, "magnetic_order": "none"}, "notes_on_the_results": {"notes": ["Every transition is moved up by 0.79 eV, which makes the least direct gap 3.18 eV, as in HSE06. The band gap in HSE06 is 3.11 eV, and without phonons nothing is absorbed between the two.", "The transition across r²SCAN+rVV10's least direct gap, at the zone-boundary point k = (0.5, 0, 0), is forbidden or nearly so: its Kane energy 2|p|²/m is under 0.01 eV. The first transition at that point whose mean Kane energy is 1 eV or more lies 0.18 eV higher.", "Some polarisation reaches 1 per μm at 3.21 eV, and at 3.47 eV all of them do, a spread of 0.27 eV. The first polarisation lies at 32° from c and the last at 39° from b, 86° apart.", "Up to 10 eV, the mean ε₂, smoothed by 0.1 eV, has 5 peaks, of which the lowest in energy and the most prominent are 6.4 at 3.6 eV, 2.1 at 5.5 eV, 3.5 at 6.6 eV and 2.2 at 9.2 eV.", "The mean indices, the absorption, its onsets and the efficiency are from n and k averaged over the three principal polarisations, whose permittivities are the eigenvalues of the complex tensor. The electronic permittivity is the mean of those eigenvalues in the static limit, and so needn't be the mean index squared.", "Sunlight (AM1.5G) offers 1.3 mA/cm² above the band gap of 3.11 eV, of which a film 500 nm thick on a mirror, with no reflection at its front, absorbs 1.0 by direct transitions. With only the radiative loss of a perfect absorber with that gap, a film's efficiency would be 2.4%.", "The remaining notes are on the crystal's structure and ground state.", "The crystal's relaxation moved far from the starting structure.", "Its volume ends 8% smaller and its cell's b ends 11% shorter than in the measured structure from which it began. The calculation leaves out thermal and zero-point expansion."]}, "run_times": {"this_property": ["HSE06 single point with band energies (50 atoms, 24 k-points, bands at 5 k-points): 28 s on 32 vCPUs (AMD EPYC).", "r²SCAN+rVV10 single point with independent-particle optics (50 atoms, 40 k-points, 195 bands, k·p interpolation between the k-points): 41 s on 16 vCPUs (AMD EPYC).", "r²SCAN+rVV10 single point with independent-particle optics (50 atoms, 40 k-points, 1 k-point for the optics, 65 empty bands): 23 s on 16 vCPUs (AMD EPYC).", "Together these used 32 vCPU-minutes."]}}